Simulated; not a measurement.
{"formula": "Zn2Sc2O5", "space_group": "R3m", "property": "pair of antisites", "of": {"defect": "Sc and Zn on each other's sites", "charge": 0}, "method": {"name": "r²SCAN supercell, relaxed in a fixed cell", "program": "dft", "known_error": "It wasn't checked against measurement; in our tests larger cells changed it by up to 0.52 eV, and may change it by more where the two atoms aren't neighbours or leave their sites."}, "notes": ["Two nearby atoms of unlike elements, from among Sc and Zn, were exchanged in a supercell of 81 atoms that repeats every 10.0 Å, and all atoms were relaxed in the fixed cell.", "Only the neutral defect was calculated, though in a crystal with a gap a charged one may cost less.", "An element's sites are numbered in the order in which the structure lists them.", "The remaining notes are on the crystal's structure and ground state.", "The gap in r²SCAN is typically 20 to 30% too narrow, by our tests."], "values": {"energy_to_exchange_two_nearby_atoms_eV": -0.91}, "structure": {"cell": {"a": 3.341, "c": 34.065}, "sites": [["Zn", "3a", 0, 0, 0], ["Zn", "3a", 0, 0, 0.1607], ["Sc", "3a", 0, 0, 0.4138], ["Sc", "3a", 0, 0, 0.5801], ["O", "3a", 0, 0, 0.0808], ["O", "3a", 0, 0, 0.2181], ["O", "3a", 0, 0, 0.3516], ["O", "3a", 0, 0, 0.4765], ["O", "3a", 0, 0, 0.9427]], "relaxed_in": "r²SCAN", "starting_structure": "a calculated one from the Alexandria database"}, "ground_state": {"method": "r²SCAN", "program": "dft", "energy_above_hull_meV_per_atom": 106, "magnetic_order": "none"}, "notes_on_the_results": {"notes": ["The cheapest pair is Sc1–Zn2 (3.34 Å), whose exchange takes −0.91 eV. Since that is below zero, the crystal is lower with some atoms exchanged than in this order.", "The mean distance to the atoms that were nearest to each site goes from 2.01 to 2.11 Å with Zn on Sc1's site (5 O, which end at 1.89 to 2.88 Å) and from 2.00 to 2.02 Å with Sc on Zn2's site (4 O). Those atoms are each site's nearest before the swap, and needn't be so afterwards. The distances that shorten by 0.4 Å or more, to under 3.6 Å, are 1 O–Sc from 2.72 to 2.29 Å and 1 O–Sc from 3.53 to 3.05 Å.", "The crystal's gap in r²SCAN is 3.04 eV, and the swap leaves no level deep in it, and no free electrons or holes.", "A learned potential (PET-OMat) gave DFT its first guesses, and found no other low minimum by pushing the atoms around this pair, leaving aside any in which it goes back. Also relaxed: Sc1–Zn1 (3.35 Å), 0.05 eV higher. Further pairs were relaxed only with that potential, which puts Sc2–Zn1 (3.52 Å) and Sc2–Zn2 (3.51 Å) higher, though it can misrank them."]}, "run_times": {"this_property": ["The learned potential PET-OMat, relaxations of a supercell with an antisite pair (81 atoms, 4 defect positions): 36 s on 16 vCPUs (AMD EPYC).", "r²SCAN relaxation in a fixed cell, 3 runs (81 atoms, 9 k-points): from 26 s (4 steps) to 32 s (5 steps) on 16 vCPUs (AMD EPYC), summing to 84 s.", "r²SCAN single point, 6 runs (81 atoms): from 32 s (18 k-points) to 43 s (9 k-points, spin-polarised) on 16 vCPUs (AMD EPYC), summing to 3.5 min.", "r²SCAN single point, 2 runs (9 atoms): 7 s (81 k-points) and 12 s (162 k-points) on 4 vCPUs (Intel Xeon 6975P-C).", "Together these used 90 vCPU-minutes.", "Its runs, timed or not, include those on the perfect crystal."]}}